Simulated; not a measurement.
{"formula": "CaHI2", "space_group": "C2/m", "property": "band gap", "method": {"name": "HSE06, without phonons or spin–orbit coupling, but for the values that name the coupling", "program": "dft"}, "notes": ["HSE06's band edges were sought on its k-mesh, at points where the ground state's bands lie at or near their edges, and where its own levels pointed to a narrower gap. So a place that symmetry doesn't fix is usually taken from those bands, and is only rough.", "The change that spin–orbit coupling makes to the gap is from HSE06 made self-consistent with it.", "Coordinates of k are in the reciprocal axes of the conventional cell."], "caution": "The crystal's structure or ground state is in some doubt; see the notes after the results.", "values": {"band_gap_eV": 4.98, "gap_type": "indirect", "valence_top_at": "near k = (0.07, 0.07, −0.07)", "conduction_bottom_at": "near k = (0.03, 0.5, −0.5)", "least_direct_gap_eV": 5.02, "least_direct_gap_at": "Γ", "band_gap_with_spin_orbit_eV": 4.62, "least_direct_gap_with_spin_orbit_eV": 4.66}, "structure": {"cell": {"a": 16.951, "b": 4.508, "c": 7.828, "beta": 116.6}, "sites": [["Ca", "4i", 0.2448, 1, 0.2453], ["H", "4i", 0.0011, 1, 0.9537], ["I", "4i", 0.1361, 1, 0.7973], ["I", "4i", 0.3665, 1, 0.6868]], "relaxed_in": "r²SCAN+rVV10", "starting_structure": "a calculated one from the Alexandria database"}, "ground_state": {"method": "r²SCAN+rVV10", "program": "dft", "energy_above_hull_meV_per_atom": 20, "band_gap_eV": 4.3, "band_gap_with_spin_orbit_eV": 3.97, "magnetic_order": "none"}, "notes_on_the_results": {"notes": ["The remaining notes are on the crystal's structure and ground state.", "The crystal's relaxation moved far from the starting structure.", "The crystal's relaxation began in space group P-1 with 8 atoms in the primitive cell, and ended within 0.03 Å of the higher symmetry of space group C2/m."], "on_the_method": {"known_error": "In our tests on ten ionic halides to which it gave 4 to 6 eV, HSE06 was 1.1 to 2.6 eV narrower than the measured band gap."}}, "run_times": {"this_property": ["HSE06 single point with band energies, 2 runs (8 atoms): 13 s (24 k-points, bands at 5 k-points) and 14 s (16 k-points, bands at 3 k-points) on 16 vCPUs.", "HSE06+SOC single point with band energies (8 atoms, 16 k-points, bands at 3 k-points): 3.2 min on 16 vCPUs (Intel Xeon).", "Together these used 59 vCPU-minutes."]}}